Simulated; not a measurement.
{"formula": "AgCrBr4", "space_group": "P2/m", "property": "effective masses", "method": {"name": "r²SCAN+U+rVV10 without spin–orbit coupling or phonons, as the bare bands' conductivity masses, averaged over each edge's carriers at 300 K", "program": "The DFT code and BoltzTraP2 26.3.1", "known_error": "We have no test on magnets, whose masses depend strongly on the functional and the U."}, "notes": ["The layers lie in the bc plane.", "A carrier's mass is the harmonic mean over directions.", "The distance to the next band is the least at one k-point, among the states within 0.1 eV of the edge.", "The moments are held in their order, which a real crystal may have lost at 300 K. Another order, even of nearly the same energy, can halve or double a heavy mass.", "Values are capped at 50 mₑ. A heavier mass is only rough, and the interpolation's noise can make it far too light.", "These masses can depend strongly on the U, and with the same U two codes differed by a quarter in one of our tests. Real carriers in such a crystal may hop as small polarons, which are left out.", "The remaining notes are on the crystal's structure and ground state.", "In our tests on five chlorides and bromides, the gap in r²SCAN with a U was up to 1.5 eV too narrow.", "r²SCAN+U+rVV10 can choose the wrong magnetic order, or give one to a crystal that really has none."], "caution": "Some of these results are doubtful; see the notes after them.", "values": {"electron_mass_mₑ": 2.8, "electron_masses_by_direction_mₑ": {"along b": 0.96, "at 3° from a": 37, "at 3° from the normal to the ab plane": "over 50"}, "electron_mass_within_layers_mₑ": 1.9, "electron_density_of_states_mass_mₑ": 9.4, "effective_density_of_conduction_states_at_300_K_per_cm3": 7.2e+20, "distance_to_the_next_conduction_band_of_its_spin_eV": 0.24, "hole_mass_mₑ": 1.7, "hole_masses_by_direction_mₑ": {"along b": 0.72, "normal to the ab plane": 3.1, "along a": 13}, "hole_mass_within_layers_mₑ": 1.2, "hole_density_of_states_mass_mₑ": 2.7, "effective_density_of_valence_states_at_300_K_per_cm3": 1.1e+20, "distance_to_the_next_valence_band_of_its_spin_eV": 0.02}, "structure": {"cell": {"a": 6.026, "b": 3.729, "c": 7.035, "beta": 89.09}, "sites": [["Ag", "1a", 0, 0, 0], ["Cr", "1f", 0, 0.5, 0.5], ["Br", "2m", 0.238, 0, 0.6364], ["Br", "2n", 0.2468, 0.5, 0.2079]], "relaxed_in": "r²SCAN+U+rVV10 (U = 1 eV on Cr)", "starting_structure": "a calculated one from the Alexandria database"}, "ground_state": {"method": "r²SCAN+U+rVV10", "program": "dft", "energy_above_hull_meV_per_atom": 54, "magnetic_order": "antiferromagnetic", "kind_of_order_is_decided_in_this_method": false}, "notes_on_the_results": {"notes": ["Electrons: 0.96 mₑ along b, 36.7 at 3° from a and 580 at 3° from the normal to the ab plane, with a harmonic mean of 2.80. Within the layers the mass runs from 0.96 mₑ along b to 550 along c, with a harmonic mean of 1.91, or 1.88 with the heavier counted as 50. Their density-of-states mass, with all bands and valleys, is 9.37 mₑ. At the edge's own wavevector, the next band of its spin lies 0.45 eV higher. Among the states within 0.1 eV of the edge, that vertical distance falls to about 0.24 eV.", "The gap of these bands, 0.70 eV, is well under HSE06's, 1.68, but HSE06 can overstate the gaps of such compounds, so either may be the nearer.", "The magnetic cell is twice as large as the crystal's primitive cell. That folds the bands, so the next band can be the same one, brought from another wavevector.", "The remaining notes are on the crystal's structure and ground state.", "The magnetic order is undecided, since the lowest states are too close to rank with confidence.", "The gap depends on the order: in r²SCAN+U+rVV10 and on the same k-points, another state, with a net moment of 3.0 μB per formula unit, has a gap that is 0.09 eV narrower."]}, "run_times": {"this_property": ["r²SCAN+U+rVV10 single point with band energies, 6 runs (12 atoms, 120 k-points, spin-polarised): from 22 s (bands at 50 k-points) to 57 s (bands at 279 k-points) on 16 vCPUs (Intel Xeon), summing to 3.6 min.", "BoltzTraP2, band interpolation and Boltzmann transport (12 atoms, 10 bands, 547 irreducible k-points): 4 s on 4 vCPUs (AMD EPYC).", "Together these used 58 vCPU-minutes."]}}